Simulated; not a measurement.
{"formula": "CaSn(BO3)2", "space_group": "R-3", "property": "infrared spectrum", "method": {"name": "r²SCAN, from the harmonic vibrations at Γ and the Born charges", "program": "dft", "known_error": "In our tests of r²SCAN on 200 measured infrared and Raman lines of 41 crystals, half of the frequencies were within 1.6% and nine in ten within 7%, soft ones worst, but no intensity was compared with a measurement."}, "notes": ["By symmetry, the optical modes are 4Ag + 4Eg, seen in Raman spectra alone; and 5Au + 5Eu, seen in infrared spectra alone.", "The lines are at their harmonic, transverse frequencies. Stability away from Γ wasn't calculated. Only some are described one by one, mostly the strongest. Intensities are areas, averaged over directions and for a mole of the formula as it's written. A relative one has the largest as 100. Brackets give the direction of the field that is absorbed. Only the main shares of the kinetic energy are given. A line with no motion named may still stretch bonds.", "The values leave out spin–orbit coupling.", "The remaining notes are on the crystal's structure and ground state.", "The gap in r²SCAN is typically 20 to 30% too narrow, by our tests."], "structure": {"cell": {"a": 4.867, "c": 16.107}, "sites": [["Ca", "3a", 0, 0, 0], ["Sn", "3b", 0, 0, 0.5], ["B", "6c", 0, 0, 0.2395], ["O", "18f", 0.0291, 0.733, 0.2419]], "relaxed_in": "r²SCAN", "starting_structure": "a measured one from the Crystallography Open Database"}, "values": {"infrared_active_lines": 10, "strongest_line_cm-1": 1241, "its_intensity_km_per_mol": 5432, "total_intensity_km_per_mol": 8212, "highest_polar_longitudinal_frequency_cm-1": 1397, "lines": [{"frequency_cm-1": 170, "symmetry": "Eu (⊥ c)", "relative_intensity": 5, "raman_active": false, "kinetic_energy": "Ca 46%, O 42%"}, {"frequency_cm-1": 196, "symmetry": "Au (∥ c)", "relative_intensity": 5, "raman_active": false, "kinetic_energy": "O 65%, Ca 28%"}, {"frequency_cm-1": 238, "symmetry": "Eu (⊥ c)", "relative_intensity": 5, "raman_active": false, "kinetic_energy": "O 41%, Ca 35%, Sn 24%"}, {"frequency_cm-1": 376, "symmetry": "Eu (⊥ c)", "relative_intensity": 18, "raman_active": false, "kinetic_energy": "O 67%, Sn 21%"}, {"frequency_cm-1": 402, "symmetry": "Au (∥ c)", "relative_intensity": 5, "raman_active": false, "kinetic_energy": "O 64%, Sn 18%, B 15%", "motion": "stretches Sn–O"}, {"frequency_cm-1": 659, "symmetry": "Eu (⊥ c)", "relative_intensity": 3, "raman_active": false, "kinetic_energy": "O 90%", "motion": "bends BO₃ groups"}, {"frequency_cm-1": 727, "symmetry": "Au (∥ c)", "relative_intensity": 8, "raman_active": false, "kinetic_energy": "B 74%, O 26%", "motion": "bends BO₃ groups"}, {"frequency_cm-1": 1241, "symmetry": "Eu (⊥ c)", "relative_intensity": 100, "raman_active": false, "kinetic_energy": "B 74%, O 26%", "motion": "stretches B–O antisymmetrically"}], "all_absorbing_lines_cm-1": [170, 196, 238, 289, 376, 402, 659, 727, 959, 1241], "their_relative_intensities": [5, 5, 5, 0, 18, 5, 3, 8, 0, 100]}, "ground_state": {"method": "r²SCAN", "program": "dft", "energy_above_hull_meV_per_atom": 0, "magnetic_order": "none"}, "notes_on_the_results": {"notes": ["The Born charges, as means over directions and each element's atoms, are 2.54 for Ca, 4.10 for Sn, 2.17 for B and −1.83 for O."]}, "run_times": {"this_property": ["r²SCAN DFPT Γ-point phonons, permittivity and Born charges with their ground state (10 atoms, 98 k-points): 94 s on 16 vCPUs (Intel Xeon)."]}}